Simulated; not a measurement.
{"formula": "Bi2MoO6", "space_group": "Cmce", "property": "lattice thermal conductivity", "of": {"temperature_K": 300}, "method": {"name": "harmonic phonons by finite displacements in r²SCAN", "program": "Our DFT code for the forces and phonopy 4.13 for the interpolation, with our own scripts for the force constants and sums", "known_error": "In our tests of r²SCAN, 11 of 136 crystals with a measured structure had an imaginary mode, and in 7 crystals whose lowest mode was at 20i to 73i cm⁻¹, VASP's lay within 9 cm⁻¹ of it."}, "notes": ["The vibrations are calculated without spin–orbit coupling, which can shift them with such heavy atoms.", "The remaining notes are on the crystal's structure and ground state.", "A real form can lie above another if it is made at high pressure or temperature. DFT can also misrank two forms, as r²SCAN puts rutile above anatase, and hcp Co above bcc."], "caution": "The crystal's structure or ground state is in some doubt; see the notes after the results.", "structure": {"cell": {"a": 5.374, "b": 16.632, "c": 5.387}, "sites": [["Bi", "8f", 0, 0.1726, 0.4769], ["Mo", "4a", 0, 0, 0], ["O", "8e", 0.25, 0.2499, 0.25], ["O", "8e", 0.25, 0.4813, 0.25], ["O", "8f", 0, 0.1099, 0.0766]], "relaxed_in": "r²SCAN", "starting_structure": "a calculated one from the Materials Project"}, "values": {"conductivity_W_per_m_K": null}, "ground_state": {"method": "r²SCAN", "program": "our DFT code", "energy_above_hull_meV_per_atom": 59, "magnetic_order": "none"}, "notes_on_the_results": {"notes": ["No conductivity was calculated, since the Boltzmann equation needs every phonon to be real.", "There are imaginary modes at 6 of the 6 wavevectors that were calculated. The lowest calculated mode is 362i cm⁻¹ at Γ. It has 62% of its kinetic energy on O and 38% on Mo, and moves the atoms mostly along a. O moves furthest. So the crystal would distort at 0 K.", "The remaining notes are on the crystal's structure and ground state.", "The crystal lies 59 meV per atom above another structure of this formula, a measured one (COD 9011351) in space group Pca2_1.", "In r²SCAN, a gap as narrow as this crystal's is often half the real one, or less."]}, "run_times": {"this_property": ["Our DFT code, r²SCAN single point, 76 runs: from 24 s (18 atoms, 256 k-points) to 1.9 min (36 atoms, 128 k-points) on 16 vCPUs (AMD EPYC), summing to 82 min.", "Our DFT code, r²SCAN DFPT permittivity and Born charges with their ground state (18 atoms, 200 k-points, further k-points of its own for the field's response): 73 s on 16 vCPUs (AMD EPYC).", "phonopy, phonon spectrum and thermal properties from given force constants (18 atoms): 13 s on 4 vCPUs (Intel Xeon).", "phonopy, phonon density of states from given force constants (18 atoms): 4 s on 4 vCPUs (Intel Xeon).", "Together these used 22 vCPU-hours."]}}